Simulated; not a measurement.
{"formula": "Fe2NiRh", "space_group": "Cmmm", "property": "orbital make-up of the electronic states", "method": {"name": "r²SCAN, with Löwdin's projections of the states", "program": "our DFT code", "known_error": "In our tests on 61 crystals, our DFT code and VASP agreed within 0.05 eV on a centre and 1 point on a share nine times in ten, but another choice of orbitals often changes a share by 10 to 60% of itself, and typically moves a centre by 0.1 eV, or by 0.3 for an early metal's d and 0.7 for a metal's p."}, "notes": ["Our DFT code projects the states on free atoms' orbitals, made orthogonal by Löwdin's method, and our own script averages over energy, so counts and shares are approximate.", "A shell's centre is the mean energy of the middle 80% of its filled states, over all its element's atoms, and its marks are the means around their 10% and 90% points. Its count includes its share of the bonds, so a formally empty shell has one too.", "Energies are from the Fermi level, and states are counted down to −12 eV. A shell may have gaps between its marks, so its centre is a mean and needn't be a level. Weight in a distant band can pull a mark far out, and the centre too.", "Densities of states are of both spins, and are converged to about 5%, except beside narrow peaks and in dips. Those at the Fermi level are averaged over about 0.1 eV, so beside a steep edge they take in its tail.", "The rest of the states lies in shells that aren't named, such as most elements' outer s, or in no orbital, as between the atoms. Most metals' empty p shells aren't projected on, so their neighbours' counts and shares take in part of that weight.", "The remaining notes are on the crystal's structure and ground state.", "r²SCAN puts the magnetic metals Cr, Fe and Co too low in energy beside many of their compounds, so one that has been made can seem unstable, most of all where that element is among its competing phases.", "r²SCAN can give a metal moments that are too large, or that the real one lacks, and can choose the wrong order."], "caution": "The crystal's structure or ground state is in some doubt; see the notes after the results.", "structure": {"cell": {"a": 5.423, "b": 6.683, "c": 2.764}, "sites": [["Fe", "4e", 0.25, 0.25, 0], ["Ni", "2c", 0.5, 0, 0.5], ["Rh", "2d", 0, 0, 0.5]], "relaxed_in": "r²SCAN", "starting_structure": "a calculated one from the Alexandria database"}, "values": {"filled_shells": {"Fe 3d": {"electrons_per_atom": 6.5, "centre_eV": -3.53, "lower_mark_eV": -5.4, "upper_mark_eV": -1.2}, "Ni 3d": {"electrons_per_atom": 8.8, "centre_eV": -2.42, "lower_mark_eV": -4.2, "upper_mark_eV": -1.2}, "Rh 4d": {"electrons_per_atom": 8.4, "centre_eV": -3.13, "lower_mark_eV": -5.4, "upper_mark_eV": -1.1}}, "states_at_the_fermi_level_per_eV_per_atom": 0.75, "mean_states_per_eV_per_atom_in_ranges_from_the_fermi_level": {"−1.5 to 0 eV": 0.83, "−0.3 to 0 eV": 0.66, "0 to 0.3 eV": 0.8, "0 to 1.5 eV": 0.98}, "shares_at_the_fermi_level_percent": {"Fe 3d": 59, "Ni 3d": 18, "Rh 4d": 10, "the rest": 13}, "states_at_the_fermi_level_per_eV_per_atom_of_its_element": {"Fe 3d": 0.89, "Ni 3d": 0.54, "Rh 4d": 0.31}}, "ground_state": {"method": "r²SCAN", "program": "our DFT code", "energy_above_hull_meV_per_atom": 89, "magnetic_order": "ferromagnetic"}, "notes_on_the_results": {"notes": ["Within 1.5 eV of the Fermi level the density of states, per eV and atom and averaged over about 0.1 eV, is highest (1.68) at the lower end of that range. Within 1.5 eV of the Fermi level it is lowest (0.61) at −0.30 eV.", "The remaining notes are on the crystal's structure and ground state.", "The ground state leaves out spin–orbit coupling, which is strong on Rh, and can change or remove the moments, and with them the order and any gap."]}, "run_times": {"this_property": ["Our DFT code, r²SCAN single point with density of states (4 atoms, 1,053 k-points, 6,144-point k-mesh for the density of states, spin-polarised): 29 s on 16 vCPUs (AMD EPYC)."]}}